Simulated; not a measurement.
{"formula": "Mg3IrPt2", "space_group": "Cmmm", "property": "electric field gradients and quadrupole couplings", "method": {"name": "r²SCAN", "program": "dft", "known_error": "In our tests on 74 crystals, 83 quadrupole couplings of various elements lay typically 10% from the measured ones, and within 25% four times in five, though small ones can be far off."}, "notes": ["Spin–orbit coupling is left out, which can move the gradients at and beside Ir and Pt. In our tests it moved some heavy elements' by next to nothing, and Bi's in Bi₂Se₃ by over half."], "caution": "Some of these results are doubtful; see the notes after them.", "values": {"sites": null}, "structure": {"cell": {"a": 4.412, "b": 13.236, "c": 6.208}, "sites": [["Mg", "4k", 0, 0, 0.2448], ["Mg", "8n", 0, 0.3321, 0.2446], ["Ir", "4i", 0, 0.1664, 0], ["Pt", "2b", 0.5, 0, 0], ["Pt", "2c", 0.5, 0, 0.5], ["Pt", "4j", 0, 0.1655, 0.5]], "relaxed_in": "r²SCAN", "starting_structure": "a guess, made by putting other elements into another crystal's structure, and relaxing or resizing it with learned potentials"}, "ground_state": {"method": "r²SCAN", "program": "dft", "energy_above_hull_meV_per_atom": 18, "magnetic_order": "none"}, "notes_on_the_results": {"notes": ["The gradients are for atoms at rest. Vzz is the tensor's principal value of largest size, in 10²¹ V/m², and η its asymmetry. C_Q is the size of eQVzz/h, for ¹⁹¹Ir, which has spin 3/2 and Q = +816 mb (Stone, IAEA, INDC(NDS)-0833, 2021). A site's number counts its element's sites in the structure's order. None is given as a value, since a gradient at Ir didn't settle.", "The gradient at Ir didn't settle, since its Vzz of about +1.51 changes by 0.49 on a coarser mesh of k-points.", "Vzz at other sites: Mg1 −0.33 (with η = 0.80, so of unsure sign), Mg2 +0.24 (with η = 0.86, so of unsure sign), Pt1 +8.71, Pt2 −1.36, Pt3 −10.7.", "At another element's site that isn't called unsure, a coarser mesh of k-points may change the gradient by up to a quarter, or by 0.04 × 10²¹ V/m² where it is small."]}, "run_times": {"this_property": ["r²SCAN single point with electric field gradients (12 atoms, 1,050 k-points, 800 eV cutoff): 47 s on 16 vCPUs (AMD EPYC).", "r²SCAN single point with electric field gradients (12 atoms, 480 k-points, 800 eV cutoff): 1.7 min on 4 vCPUs (AMD EPYC).", "Together these used 19 vCPU-minutes."]}}